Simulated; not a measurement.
{"formula": "Ir6ZnGa5", "space_group": "Immm", "property": "orbital make-up of the electronic states", "method": {"name": "r²SCAN, with Löwdin's projections of the states", "program": "our DFT code", "known_error": "In our tests on 61 crystals, our DFT code and VASP agreed within 0.05 eV on a centre and 1 point on a share nine times in ten, but another choice of orbitals often changes a share by 10 to 60% of itself, and typically moves a centre by 0.1 eV, or by 0.3 for an early metal's d and 0.7 for a metal's p."}, "notes": ["Our DFT code projects the states on free atoms' orbitals, made orthogonal by Löwdin's method, and our own script averages over energy, so counts and shares are approximate.", "A shell's centre is the mean energy of the middle 80% of its filled states, over all its element's atoms, and its marks are the means around their 10% and 90% points. Its count includes its share of the bonds, so a formally empty shell has one too.", "In our tests against measurement (in arXiv:1505.05245 and arXiv:2007.11150), r²SCAN put the d states of Zn and Cd 1.6 to 3.2 eV too high.", "Energies are from the Fermi level, and states are counted down to −12 eV, or −17 for Zn 3d, Ga 4s and Ga 4p. A shell may have gaps between its marks, so its centre is a mean and needn't be a level. Weight in a distant band can pull a mark far out, and the centre too.", "Densities of states are of both spins, and are converged to about 5%, except beside narrow peaks and in dips. Those at the Fermi level are averaged over about 0.1 eV, so beside a steep edge they take in its tail.", "The rest of the states lies in shells that aren't named, such as most elements' outer s, or in no orbital, as between the atoms. Most metals' empty p shells aren't projected on, so their neighbours' counts and shares take in part of that weight.", "These states are calculated without spin–orbit coupling, which would split Ir 5d."], "structure": {"cell": {"a": 4.266, "b": 6.04, "c": 12.801}, "sites": [["Ir", "4g", 0, 0.2543, 0], ["Ir", "8l", 0, 0.248, 0.3316], ["Zn", "2b", 0, 0.5, 0.5], ["Ga", "2c", 0.5, 0.5, 0], ["Ga", "4i", 0, 0, 0.1632], ["Ga", "4j", 0.5, 0, 0.3329]], "relaxed_in": "r²SCAN", "starting_structure": "a calculated one from the Alexandria database"}, "values": {"filled_shells": {"Ir 5d": {"electrons_per_atom": 8.2, "centre_eV": -3.52, "lower_mark_eV": -6.5, "upper_mark_eV": -1.6}, "Zn 3d": {"electrons_per_atom": 10.0, "centre_eV": -7.76, "lower_mark_eV": -8.1, "upper_mark_eV": -6.5}, "Ga 4s": {"electrons_per_atom": 1.0, "centre_eV": -8.72, "lower_mark_eV": -11.3, "upper_mark_eV": -5.1}, "Ga 4p": {"electrons_per_atom": 2.2, "centre_eV": -5.49, "lower_mark_eV": -9.6, "upper_mark_eV": -2.1}}, "states_at_the_fermi_level_per_eV_per_atom": 0.15, "mean_states_per_eV_per_atom_in_ranges_from_the_fermi_level": {"−1.5 to 0 eV": 0.27, "−0.3 to 0 eV": 0.14, "0 to 0.3 eV": 0.17, "0 to 1.5 eV": 0.45}, "shares_at_the_fermi_level_percent": {"Ir 5d": 64, "Ga 4p": 15, "Ga 4s": 9, "the rest": 11}, "states_at_the_fermi_level_per_eV_per_atom_of_its_element": {"Ir 5d": 0.19, "Zn 3d": 0.007, "Ga 4s": 0.033, "Ga 4p": 0.054}}, "ground_state": {"method": "r²SCAN", "program": "our DFT code", "energy_above_hull_meV_per_atom": 0, "magnetic_order": "none"}, "repeats": [{"of": "the analysis of the shells", "report": ["Our own script projected VASP's r²SCAN states of our DFT code's structure on free atoms' orbitals, made orthogonal by Löwdin's method, so counts and shares are approximate.", "Filled states per atom, of the shells that this analysis covers, with their centre, and in brackets their mean energies around the 10% and the 90% mark: Ir 5d, 8.2 electrons at −3.52 eV (−6.49 to −1.61); Zn 3d, 10.0 electrons at −7.77 eV (−8.15 to −6.51); Ga 4s, 1.0 electrons at −8.70 eV (−11.27 to −5.02); Ga 4p, 2.2 electrons at −5.47 eV (−9.61 to −2.07).", "Energies are from the Fermi level, and states are counted down to −12 eV, or −17 for Zn 3d, Ga 4s and Ga 4p. A shell may have gaps between its marks, and a little weight in a distant band can pull either one far out."]}, {"of": "the analysis of the Fermi level", "report": ["Our own script projected VASP's r²SCAN states of our DFT code's structure on free atoms' orbitals, made orthogonal by Löwdin's method, so counts and shares are approximate.", "States at the Fermi level, per eV and per atom of each element: Ir 5d 0.175, Zn 3d 0.006, Ga 4s 0.031 and Ga 4p 0.051. So the states there are 64% Ir 5d, 9% Ga 4s, 15% Ga 4p and 11% in other orbitals.", "All the states, of both spins, per eV and atom: 0.138 at the Fermi level. Below it they average 0.138 over 0.3 eV and 0.268 over 1.5 eV, and above it 0.172 and 0.456.", "Within 1.5 eV of the Fermi level, and averaged over about 0.1 eV, that density is highest (0.91) at +0.65 eV, and stays above half of that from +0.48 to +1.08 eV. It is lowest (0.14) at −0.05 eV."]}], "notes_on_the_results": {"notes": ["Within 1.5 eV of the Fermi level the density of states, per eV and atom and averaged over about 0.1 eV, is highest (0.91) at +0.65 eV. It stays above half of that from +0.48 to +1.08 eV. Within 1.5 eV of the Fermi level it is lowest (0.14) at −0.05 eV.", "The remaining notes are on the crystal's structure and ground state.", "Spin–orbit coupling takes the ground state's density of states at the Fermi level from 0.15 to 0.12 per eV per atom."]}, "run_times": {"this_property": ["Our DFT code, r²SCAN single point with density of states (12 atoms, 9×9×9 k-mesh, 16×16×16 k-mesh for the density of states): 57 s on 16 vCPUs (AMD EPYC)."]}}